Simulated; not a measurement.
{"formula": "Cs2AgFeCl6", "space_group": "Fm-3m", "property": "effective masses", "method": {"name": "r²SCAN+U+rVV10 without spin–orbit coupling or phonons, as the bare bands' conductivity masses, averaged over each edge's carriers at 300 K", "program": "The DFT code and BoltzTraP2 26.3.1", "known_error": "We have no test on magnets, whose masses depend strongly on the functional and the U."}, "notes": ["The distance to the next band is the least at one k-point, among the states within 0.1 eV of the edge.", "The masses are averaged over magnetic domains.", "The moments are held in their order, which a real crystal may have lost at 300 K. Another order, even of nearly the same energy, can halve or double a heavy mass.", "These masses can depend strongly on the U, and with the same U two codes differed by a quarter in one of our tests. Real carriers in such a crystal may hop as small polarons, which are left out.", "The remaining notes are on the crystal's structure and ground state.", "In our tests on five chlorides and bromides, the gap in r²SCAN with a U was up to 1.5 eV too narrow.", "r²SCAN+U+rVV10 can choose the wrong magnetic order, or give one to a crystal that really has none."], "caution": "Some of these results are doubtful; see the notes after them.", "structure": {"cell": {"a": 10.191}, "sites": [["Cs", "8c", 0.25, 0.25, 0.25], ["Ag", "4a", 0, 0, 0], ["Fe", "4b", 0.5, 0.5, 0.5], ["Cl", "24e", 0.2636, 0, 0]], "relaxed_in": "r²SCAN+U+rVV10 (U = 2.5 eV on Fe)", "starting_structure": "a calculated one from the Alexandria database"}, "values": {"electron_mass_mₑ": 1.9, "electron_density_of_states_mass_mₑ": 2.0, "effective_density_of_conduction_states_at_300_K_per_cm3": 6.9e+19, "distance_to_the_next_conduction_band_of_its_spin_eV": 0.19, "hole_mass_mₑ": 0.71, "hole_density_of_states_mass_mₑ": 1.6, "effective_density_of_valence_states_at_300_K_per_cm3": 4.9e+19, "distance_to_the_next_valence_band_of_its_spin_eV": 0.59}, "ground_state": {"method": "r²SCAN+U+rVV10", "program": "dft", "energy_above_hull_meV_per_atom": 0, "magnetic_order": "antiferromagnetic"}, "notes_on_the_results": {"notes": ["HSE06 puts a band edge in another valley, so the masses may differ from these.", "The gap of these bands, 1.18 eV, is well under HSE06's, 2.17, but HSE06 can overstate the gaps of such compounds, so either may be the nearer.", "The magnetic cell is twice as large as the crystal's primitive cell. That folds the bands, so the next band can be the same one, brought from another wavevector.", "The remaining notes are on the crystal's structure and ground state.", "In its magnetic order, a distortion strains the crystal by up to 0.5% and shifts atoms by up to 0.02 Å, which is averaged out in the structure that is given."]}, "run_times": {"this_property": ["r²SCAN+U+rVV10 single point with band energies, 7 runs (20 atoms, 72 k-points, spin-polarised): from 12 s (bands at 1 k-point) to 2.5 min (bands at 320 k-points) on 16 vCPUs (AMD EPYC), summing to 7.6 min.", "BoltzTraP2, band interpolation and Boltzmann transport (20 atoms, 12 bands, 392 irreducible k-points): 8 s on 4 vCPUs (AMD EPYC).", "Together these used 2.0 vCPU-hours."]}}